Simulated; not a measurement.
{"material": "Ta(110) on Sr-ended SrHfO₃(010) (orthorhombic perovskite structure)", "family": "metal films on oxides and halides", "design": {"metal": "Ta(110)", "substrate": "SrHfO3(010):Sr"}, "interface": "Ta(110) on Sr-ended SrHfO₃(010) (orthorhombic perovskite structure)", "metal_structure": "bcc", "model": "A clean film on a clean face, at 0 K. It is strained to a common cell with at least six of its atoms to a layer, and never to a smaller one or a multiple of that, even where the two lattices match, so it usually meets the face at many different sites. The work of adhesion is the work to part them, or twice the metal's surface energy if that is less. The contact angle follows from it by the Young–Dupré equation.", "method": "r²SCAN+rVV10 with PAW at 450 eV, in the DFT code. The learned potential PET-MAD searched for the face's reconstruction and the film's placing, and DFT relaxed the lowest that it found, with the ceramic's lower half held and the film's outer layers rigid. There is no dipole correction. Each material's crystal and surface energy, and an insulator's band edges, were calculated once beforehand, and aren't among this design's timed runs.", "check_against_measurements": {"summary": "The work of adhesion was compared with published wetting, mostly read at second hand (Harding 1970, Ogino 1973, Li 1992, Gladkikh 2015, and others). Nearly all is of liquid drops, whose works were divided by 0.78, the median ratio of the liquids' measured tensions to the calculated surface energies. On 46 pairs, changes were 0.73 J/m² off, against 0.84 for predicting none, but changes of substrate alone were no better than predicting none, and Fe, Co and Ni on silica came out about 1 J/m² too low. So the least change is supported only for a change of metal. A single contact angle, fitted to all pairs, does better, at 0.60. Pairs that reacted in the laboratory were left out, though some are allowed here, such as Ti on MgO. The angle was not scored, and the height and the barrier are unchecked. Three pairs that were found later, on Y₂O₃ and BaTiO₃, were missed by 0.4 to 0.6 J/m², and leave those figures nearly as they are. Only 16 of the listed crystals were compared, so the rest are unchecked, as are films of Sb, Bi and compounds.", "properties": {"work of adhesion": {"bar": "missed, with an error in a change of 0.73 J/m² where at most 0.45 was allowed, and 73% of signs right where 80% were needed", "least_change_taken_as_resolved": "0.8 J/m²"}}, "failed": {"a work of adhesion's change between two substrates": "an error in a change of 0.68 J/m², against a bar of 0.45 and 0.60 for predicting no change"}}, "warnings": ["This face's ending names its highest atoms, or an ionic crystal's highest cation, which needn't make up its whole outer plane."], "work_of_adhesion_J_per_m2": 1.38, "work_to_part_J_per_m2": 1.38, "work_to_part_before_sides_relax_J_per_m2": 2.61, "work_to_part_by_PET_MAD_J_per_m2": 1.18, "given_back_as_sides_relax_J_per_m2": {"film": 0.9, "ceramic": 0.32}, "contact_angle_degrees": 121, "metal_surface_energy_J_per_m2": 2.86, "ceramic_surface_energy_mean_of_both_faces_J_per_m2": 1.52, "first_layer_above_highest_ceramic_atom_angstrom": 2.46, "first_layer_to_nearest_ceramic_atom": {"Ta–Sr": {"least_angstrom": 3.08, "mean_angstrom": 3.28, "film_atoms": 9, "film_atoms_near_the_least": 8, "near_means_within_angstrom": 0.35}, "Ta–O": {"least_angstrom": 2.09, "mean_angstrom": 3.03, "film_atoms": 9, "film_atoms_near_the_least": 4, "near_means_within_angstrom": 0.35}, "Ta–Hf": {"least_angstrom": 4.18, "mean_angstrom": 4.81, "film_atoms": 9, "film_atoms_near_the_least": 4, "near_means_within_angstrom": 0.35}}, "in_the_top_angstrom_of_a_cell_of_the_bare_face": "2 O and 2 Sr", "area_angstrom2": 66.5, "film_principal_strains": [0.0105, -0.0474], "angle_as_laid_between_film_shortest_in_plane_bond_and_face_shortest_repeat_degrees": 26.5, "k_mesh": [3, 3, 1], "electron_barrier_with_HSE06_edges_eV": 1.23, "ceramic_HSE06_gap_on_its_mesh_eV": 5.88, "barrier_range_over_the_middle_atoms_eV": 0.7, "barrier_definition": "The bulk's HSE06 conduction edge, lined up on the electrostatic potential at the slab's middle atoms, less the slab's r²SCAN+rVV10 Fermi level. The range is the span of those atoms' line-ups. That span is between single sites of a thin, relaxed slab, and isn't the mean's error. In 173 test designs the innermost atoms alone moved the mean by at most about 0.25 eV.", "bulk_HSE06_and_r2SCAN_edges_seconds_on_16_CPUs": 79, "crystals": ["SrHfO₃ is indexed in Pnma, with a = 5.781 Å, b = 8.139 Å, c = 5.754 Å, as DFT relaxed it. It started from the Materials Project's entry mp-3378, which PET-MAD relaxed first."], "structure_relaxed_by_PET_MAD": {"cell_angstrom": [[5.754, 5.781, 0.0], [-5.754, 5.781, 0.0], [0.0, 0.0, 27.027]], "elements": ["Sr", "Sr", "Sr", "Sr", "O", "O", "O", "O", "O", "O", "O", "O", "Hf", "Hf", "Hf", "Hf", "O", "O", "O", "O", "Sr", "Sr", "Sr", "Sr", "O", "O", "O", "O", "O", "O", "O", "O", "Hf", "Hf", "Hf", "Hf", "O", "O", "O", "O", "Ta", "Ta", "Ta", "Ta", "Ta", "Ta", "Ta", "Ta", "Ta", "Ta", "Ta", "Ta", "Ta", "Ta", "Ta", "Ta", "Ta", "Ta", "Ta", "Ta", "Ta", "Ta", "Ta", "Ta", "Ta", "Ta", "Ta", "Ta", "Ta", "Ta", "Ta", "Ta", "Ta", "Ta", "Ta", "Ta"], "positions_angstrom": [[-0.048, 5.759, 11.65], [0.066, 0.111, 11.504], [-2.925, 2.79, 11.49], [2.924, 2.967, 11.633], [-0.439, 2.801, 11.849], [-0.262, 9.138, 11.862], [-2.617, 5.281, 11.87], [3.31, 5.81, 11.843], [1.41, 7.225, 10.03], [1.547, 1.512, 10.054], [-4.388, 4.393, 9.858], [1.373, 4.374, 10.104], [-2.87, 5.714, 9.793], [2.859, 5.751, 9.772], [-0.019, 8.7, 9.791], [0.01, 2.87, 9.776], [-1.378, 1.361, 9.499], [-1.391, 7.155, 9.783], [-1.472, 4.26, 9.441], [4.182, 4.226, 9.445], [2.909, 8.519, 7.725], [-2.844, 8.519, 7.725], [-0.032, 5.629, 7.725], [-0.032, 11.41, 7.725], [2.471, 5.868, 7.725], [-3.282, 5.868, 7.725], [0.405, 8.758, 7.725], [0.405, 2.977, 7.725], [-1.515, 4.258, 6.043], [-1.515, 10.039, 6.043], [4.392, 7.149, 6.042], [-1.362, 7.149, 6.042], [0.056, 8.648, 5.801], [0.056, 2.867, 5.801], [-2.933, 5.758, 5.801], [2.821, 5.758, 5.801], [1.328, 10.22, 5.5], [1.328, 4.439, 5.5], [1.549, 7.33, 5.503], [-4.205, 7.33, 5.503], [1.006, 12.206, 14.617], [-0.244, 9.538, 13.91], [4.313, 12.991, 14.7], [-0.62, 14.336, 13.899], [-2.26, 11.639, 13.895], [2.316, 14.855, 14.655], [3.127, 10.663, 13.913], [-3.884, 13.768, 14.61], [0.555, 16.893, 14.655], [2.671, 12.67, 16.845], [1.435, 10.097, 16.691], [0.2, 7.528, 16.844], [0.734, 14.58, 16.806], [-0.555, 11.984, 16.753], [-1.741, 9.43, 16.79], [-1.144, 16.547, 16.787], [-2.336, 13.994, 16.76], [-3.619, 11.397, 16.808], [1.112, 12.351, 19.197], [-0.167, 9.782, 19.197], [4.308, 12.994, 19.197], [-0.806, 14.278, 19.197], [-2.084, 11.709, 19.197], [2.391, 14.921, 19.197], [3.03, 10.424, 19.197], [-4.002, 13.636, 19.197], [0.473, 16.848, 19.197], [2.71, 12.672, 21.527], [1.432, 10.103, 21.527], [0.153, 7.534, 21.527], [0.792, 14.6, 21.527], [-0.486, 12.03, 21.527], [-1.765, 9.461, 21.527], [-1.126, 16.527, 21.527], [-2.404, 13.957, 21.527], [-3.683, 11.388, 21.527]]}, "structure_relaxed_by_DFT": {"cell_angstrom": [[5.754, 5.781, 0.0], [-5.754, 5.781, 0.0], [0.0, 0.0, 27.027]], "elements": ["Sr", "Sr", "Sr", "Sr", "O", "O", "O", "O", "O", "O", "O", "O", "Hf", "Hf", "Hf", "Hf", "O", "O", "O", "O", "Sr", "Sr", "Sr", "Sr", "O", "O", "O", "O", "O", "O", "O", "O", "Hf", "Hf", "Hf", "Hf", "O", "O", "O", "O", "Ta", "Ta", "Ta", "Ta", "Ta", "Ta", "Ta", "Ta", "Ta", "Ta", "Ta", "Ta", "Ta", "Ta", "Ta", "Ta", "Ta", "Ta", "Ta", "Ta", "Ta", "Ta", "Ta", "Ta", "Ta", "Ta", "Ta", "Ta", "Ta", "Ta", "Ta", "Ta", "Ta", "Ta", "Ta", "Ta"], "positions_angstrom": [[-0.079, 5.734, 11.615], [0.082, 0.118, 11.512], [-2.937, 2.795, 11.499], [2.943, 3.005, 11.602], [-0.466, 2.785, 11.828], [-0.268, 9.152, 11.839], [-2.617, 5.275, 11.847], [3.341, 5.834, 11.821], [1.42, 7.235, 10.017], [1.553, 1.52, 10.048], [-4.4, 4.406, 9.843], [1.369, 4.383, 10.09], [-2.871, 5.715, 9.801], [2.868, 5.759, 9.778], [-0.018, 8.702, 9.8], [0.008, 2.866, 9.782], [-1.366, 1.353, 9.473], [-1.383, 7.148, 9.747], [-1.476, 4.252, 9.434], [4.172, 4.218, 9.431], [2.909, 8.519, 7.725], [-2.844, 8.519, 7.725], [-0.032, 5.629, 7.725], [-0.032, 11.41, 7.725], [2.471, 5.868, 7.725], [-3.282, 5.868, 7.725], [0.405, 8.758, 7.725], [0.405, 2.977, 7.725], [-1.515, 4.258, 6.043], [-1.515, 10.039, 6.043], [4.392, 7.149, 6.042], [-1.362, 7.149, 6.042], [0.056, 8.648, 5.801], [0.056, 2.867, 5.801], [-2.933, 5.758, 5.801], [2.821, 5.758, 5.801], [1.328, 10.22, 5.5], [1.328, 4.439, 5.5], [1.549, 7.33, 5.503], [-4.205, 7.33, 5.503], [0.998, 12.218, 14.599], [-0.256, 9.573, 13.941], [4.316, 12.993, 14.638], [-0.628, 14.345, 13.914], [-2.253, 11.639, 13.913], [2.335, 14.861, 14.608], [3.132, 10.631, 13.949], [-3.878, 13.765, 14.59], [0.542, 16.897, 14.609], [2.683, 12.65, 16.827], [1.438, 10.102, 16.66], [0.194, 7.552, 16.826], [0.759, 14.577, 16.77], [-0.549, 12.001, 16.746], [-1.77, 9.44, 16.777], [-1.108, 16.544, 16.778], [-2.33, 13.986, 16.742], [-3.636, 11.409, 16.77], [1.118, 12.351, 19.136], [-0.16, 9.781, 19.136], [4.315, 12.993, 19.136], [-0.8, 14.278, 19.136], [-2.078, 11.708, 19.136], [2.397, 14.92, 19.136], [3.036, 10.424, 19.136], [-3.996, 13.636, 19.136], [0.479, 16.847, 19.136], [2.716, 12.672, 21.466], [1.438, 10.103, 21.466], [0.159, 7.533, 21.466], [0.798, 14.599, 21.466], [-0.48, 12.03, 21.466], [-1.759, 9.46, 21.466], [-1.119, 16.526, 21.466], [-2.398, 13.957, 21.466], [-3.677, 11.387, 21.466]]}, "run_times": ["search of a film's placings with PET-MAD (76 atoms): 46 s on 16 vCPUs (Intel Xeon).", "r²SCAN+rVV10 relaxation of a slab, 5 runs (36 to 76 atoms): 35 to 403 s each on 16 vCPUs (AMD EPYC, Intel Xeon).", "r²SCAN+rVV10 levels of a slab (76 atoms): 56 s on 16 vCPUs (Intel Xeon)."]}